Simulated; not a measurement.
{"material": "P4/mmm TiAl(001) on Fm-3m YSb(100)", "family": "joints between two conductors", "design": {"substrate": "YSb", "film": "TiAl", "fit": 1}, "method": "One abrupt interface between two stoichiometric slabs in vacuum, at 0 K, with the film strained to the substrate. Indices are on the axes of each space group's standard setting. Each crystal was relaxed beforehand in r²SCAN+rVV10 in VASP. The learned potential PET-MAD ranked its faces and endings, and with D3 chose the arrangement, and but for magnetic metals and some other magnets set the film's thinning and inner displacements and each slab's far face, which DFT holds as they are. r²SCAN+rVV10 in our DFT code (PAW, 480 eV, dipole correction) relaxed up to 6 Å on each side of the interface, and the same atoms of each slab alone, for up to three pairs of endings. The values are those of the pair with the highest work of separation less the cost of its two cuts, which is the potential's less what the bare slabs gain in DFT.", "check_against_measurements": {"summary": "The works were compared with published values for 30 pairs. The 6 pairs of solid elements, whose values rest on estimated surface energies, were 0.27 J/m² off (root mean square), but the 24 of a metal on a carbide, nitride or boride, mostly measured as liquid drops and then raised by 28% (the median by which the solid metals' calculated surface energies exceed their liquids' measured surface tensions), were 1.3 J/m² too high on average, and their differences hardly beat predicting none (1.15 against 1.26 J/m²). The work functions of 41 faces, nearly all of elements, were 0.31 eV off, and 0.11 eV too low on average. Works between other compounds, and the distance, are unchecked. About a fifth of the library was added after this comparison: most of its magnets, ordered alloys and semimetals, every crystal of over 24 atoms, and those with Pr, Nd or a noble gas.", "properties": {"work of separation": {"bar": "missed, with an error in a change of 1.18 J/m², against a bar of 0.45 and 1.44 for predicting no change", "least_change_taken_as_resolved": "1.45 J/m²"}, "contact potential": {"bar": "missed, with an error in a change of 0.41 eV, against a bar of 0.30 and 0.82 for predicting no change", "least_change_taken_as_resolved": "0.45 eV"}}}, "warnings": ["Nothing tests how far the two crystals would react in time, or whether this interface could be grown. Other faces, endings or oxygen contents can give very different values."], "caution": "Some of these results are doubtful; see the notes after them.", "substrate": {"formula": "YSb", "space_group": "Fm-3m", "lattice_lengths_A": [6.192, 6.192, 6.192], "face": "(100)", "cells_in_the_ending": 1, "outer_planes_before_relaxing": "YSb, YSb at 3.1 Å", "on_the_relaxed_bare_face": "each element's outermost atom lies at a depth of 0.0 Å for Sb and 0.2 Å for Y", "bare_work_function_eV": 4.08}, "film": {"formula": "TiAl", "space_group": "P4/mmm", "lattice_lengths_A": [2.806, 2.806, 4.061], "face": "(001)", "cells_in_the_ending": 1, "outer_planes_before_relaxing": "Ti, Al at 2.0 Å", "on_the_relaxed_bare_face": "each element's outermost atom lies at a depth of 0.0 Å for Ti and 2.0 Å for Al", "note": "The lattice lengths are the unstrained crystal's, and the bare levels the strained film's.", "bare_work_function_eV": 4.69}, "fit": "5 cells of TiAl(001) on 2 of YSb(100), with [2-10] along [001], in 38.3 Å² and 46 atoms; the film is strained by −1.3% and −1.3% in the plane and +1.6% along its normal", "values": {"work_of_separation_J_per_m2": 2.34, "shortest_distance_across_A": 2.78, "contact_potential_eV": 0.61}, "standard_errors": {"contact_potential_eV": 0.05}, "definitions": {"work_of_separation_J_per_m2": "The energy to part the interface into two relaxed slabs, with the film still strained.", "shortest_distance_across_A": "The shortest distance between an atom of the substrate and one of the film.", "contact_potential_eV": "The film's work function less the substrate's, on the bare faces that join.", "standard_errors": "Rough allowances for tied endings, a field in a slab, charge in r²SCAN's bands or a semimetal's gap on the k-mesh. They aren't statistical, and leave out the method's own error."}, "search": ["the learned potential PET-MAD, with D3's dispersion, relaxed 32 placings of 2 pairs of endings, and has a work of separation of 2.47 J/m² for this one", "YSb ends, before relaxing and in one cell of its face, in YSb, YSb at 3.1 Å", "TiAl ends, before relaxing and in one cell of its face, in Ti, Al at 2.0 Å"], "other_endings": ["in the same DFT with TiAl ending in Al, Ti at 2.0 Å, which ranks 0.85 J/m² behind: contact potential +0.12 eV and work of separation 1.51 J/m², with a bare work function of 4.20 eV for TiAl and Al–Sb nearest across (its joined cell's furthest atom, of Al, moved 0.24 Å)"], "bonding": "shortest distance across 2.78 Å (Ti–Sb, the film's atom first); contacts within 1.17 times their covalent radii and 0.7 Å of both atoms' shortest: Ti–Sb 18.3 per nm² at 2.78–3.23 Å, Ti–Y 13.0 per nm² at 3.11–3.67 Å", "structure": {"cell_A": [[4.379, 4.379, 0.0], [-4.379, 4.379, 0.0], [0.0, 0.0, 35.84]], "symbols": "Y Sb Y Sb Y Sb Y Sb Y Sb Y Sb Y Sb Y Sb Al Ti Al Ti Al Ti Al Ti Al Ti Al Ti Al Ti Al Ti Al Ti Al Ti Al Ti Al Ti Al Ti Al Ti Al Ti", "substrate_atoms": 16, "positions_from_the_learned_potential_A": [[2.19, 2.2, 7.12], [-0.0, 0.01, 6.87], [0.0, 0.01, 10.03], [2.19, 2.2, 10.11], [-2.13, 6.57, 13.19], [0.02, 0.03, 13.09], [0.09, 0.32, 16.07], [-1.86, 6.67, 16.58], [-2.19, 2.2, 7.12], [-0.0, 4.39, 6.87], [0.0, 4.38, 10.03], [-2.19, 2.2, 10.11], [2.17, 6.56, 13.19], [0.01, 4.36, 13.1], [-0.05, 4.11, 16.09], [1.91, 6.48, 16.35], [-2.44, 4.24, 28.97], [1.06, 1.61, 27.01], [-2.44, 4.24, 24.94], [1.06, 1.61, 22.89], [-2.47, 4.23, 20.86], [1.01, 1.61, 18.89], [0.19, 3.36, 28.97], [-0.69, 5.11, 27.01], [0.19, 3.36, 24.94], [-0.68, 5.11, 22.88], [0.22, 3.38, 20.86], [-0.75, 5.1, 18.95], [1.06, 5.99, 28.97], [0.19, 7.74, 27.01], [1.06, 5.99, 24.94], [0.18, 7.74, 22.9], [1.08, 5.99, 20.83], [0.21, 7.64, 18.77], [-0.69, 0.74, 28.97], [-1.56, 2.49, 27.01], [-0.69, 0.73, 24.94], [-1.57, 2.48, 22.9], [-0.71, 0.71, 20.83], [-1.48, 2.55, 18.88], [-1.57, 6.87, 28.97], [1.94, 4.24, 27.01], [-1.56, 6.86, 24.94], [1.95, 4.24, 22.91], [-1.57, 6.89, 20.84], [1.95, 4.31, 18.7]], "relaxed_positions_A": [[2.19, 2.2, 7.12], [-0.0, 0.01, 6.87], [0.0, 0.01, 10.03], [2.19, 2.2, 10.11], [-2.17, 6.57, 13.18], [-0.01, 0.03, 13.1], [0.07, 0.28, 16.06], [-1.91, 6.67, 16.6], [-2.19, 2.2, 7.12], [-0.0, 4.39, 6.87], [0.0, 4.38, 10.03], [-2.19, 2.2, 10.11], [2.15, 6.58, 13.2], [0.0, 4.36, 13.09], [-0.07, 4.15, 16.06], [1.93, 6.49, 16.38], [-2.43, 4.24, 28.98], [1.07, 1.61, 27.03], [-2.43, 4.24, 24.96], [1.07, 1.62, 22.9], [-2.47, 4.23, 20.88], [1.03, 1.61, 18.95], [0.19, 3.37, 28.98], [-0.68, 5.12, 27.03], [0.2, 3.37, 24.96], [-0.67, 5.12, 22.89], [0.24, 3.38, 20.89], [-0.73, 5.11, 19.01], [1.07, 5.99, 28.98], [0.2, 7.74, 27.03], [1.07, 5.99, 24.96], [0.19, 7.74, 22.93], [1.09, 5.99, 20.86], [0.23, 7.62, 18.82], [-0.68, 0.74, 28.98], [-1.55, 2.49, 27.03], [-0.68, 0.74, 24.96], [-1.56, 2.49, 22.91], [-0.69, 0.71, 20.85], [-1.47, 2.55, 18.93], [-1.56, 6.87, 28.98], [1.95, 4.24, 27.03], [-1.55, 6.87, 24.96], [1.96, 4.24, 22.94], [-1.56, 6.9, 20.87], [1.97, 4.33, 18.74]], "largest_force_eV_per_A": 0.019}, "notes_on_the_results": {"warnings": ["YSb has few states at its Fermi level, which its faces, strain or doping can therefore move, and it's calculated without spin–orbit coupling. On this k-mesh its slab shows a gap of 0.11 eV, within which that level is unsure, and the standard errors allow half of it."]}, "run_times": ["structure search with the learned potential PET-MAD and D3 (46 atoms): 87 s on 16 vCPUs (AMD EPYC).", "r²SCAN+rVV10 relaxation of a slab in our DFT code, 5 runs (16 to 46 atoms): 19 to 119 s each on 16 vCPUs (AMD EPYC).", "r²SCAN+rVV10 single point of a slab in our DFT code, 5 runs (16 to 46 atoms): 23 to 218 s each on 16 vCPUs (AMD EPYC, Intel Xeon)."]}